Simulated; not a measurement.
{"formula": "FeV2O4", "space_group": "C2/c", "property": "Bader charges", "method": {"name": "r²SCAN+U (U = 2.5 eV on Fe and 1 eV on V), with Bader's analysis of the density", "program": "our DFT code", "known_error": "In our tests on over 100 crystals, our DFT code's and VASP's mean charges of an element differed by 0.01 e in the median, and by about 0.3 e at most, in perchlorates, where our DFT code's match a calculation with all the electrons."}, "notes": ["A Bader charge is not an oxidation state: in a salt it's usually smaller, and in an alloy it also counts how the atoms share the space.", "Our own script averages the atoms' charges, and gives any maximum of the density on a bond between two like atoms of a non-metal or metalloid to those atoms.", "The remaining notes are on the crystal's structure and ground state.", "In our tests on oxides, the gap in r²SCAN with a U missed measured ones by 0.5 eV on average, and was about as often too wide as too narrow.", "r²SCAN+U can choose the wrong magnetic order, or give one to a crystal that really has none.", "With a U, an order of the d orbitals can distort a crystal far more than it really does."], "caution": "The crystal's structure or ground state is in some doubt; see the notes after the results.", "values": {"mean_charges_e": {"Fe": 1.44, "V": 1.93, "O": -1.32}, "mean_basin_volumes_Å3": {"Fe": 11.4, "V": 7.9, "O": 12.2}}, "structure": {"cell": {"a": 8.549, "b": 8.166, "c": 6.097, "beta": 134.45}, "sites": [["Fe", "4e", 0, 0.3761, 0.25], ["V", "4a", 0, 0, 0], ["V", "4c", 0.25, 0.25, 0], ["O", "8f", 0.0115, 0.2447, 0.5402], ["O", "8f", 0.221, 0.0055, 0.9747]], "relaxed_in": "r²SCAN+U (U = 2.5 eV on Fe and 1 eV on V)", "starting_structure": "a measured one from the Crystallography Open Database"}, "ground_state": {"method": "r²SCAN+U", "program": "our DFT code", "energy_above_hull_meV_per_atom": 0, "magnetic_order": "ferrimagnetic"}, "notes_on_the_results": {"notes": ["The remaining notes are on the crystal's structure and ground state.", "The crystal's structure is within 0.1 Å of space group Fddd.", "The crystal's relaxation began in space group Fd-3m with 14 atoms in the primitive cell, and didn't keep that symmetry.", "The lowest calculated mixture of competing phases rests on the fitted energy of Fe, with which that metal's compounds are usually off by 0.1 eV for each of its atoms, and seldom by over 0.3. Alloys and other metal-rich compounds of Fe are left out in r²SCAN+U, and one of them might lower the mixture."]}, "run_times": {"this_property": ["Our DFT code, r²SCAN+U single point with Bader charges (14 atoms, 294 k-points, spin-polarised): 26 s on 16 vCPUs (AMD EPYC)."]}}